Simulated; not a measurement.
{"formula": "CdMnS2", "space_group": "P3m1", "property": "magnetic ground state among collinear orders", "method": {"name": "r²SCAN", "program": "dft", "known_error": "On insulators without a U in our tests, it told rightly whether a magnet has a net moment or is an antiferromagnet in 124 of 135, missed measured ordered moments by 0.4 μB on average, and gave an order to 9 of 22 that really have none. Its competing phases and elements may have used any of our builds. Put on one zero, their energies agreed within 0.13 meV per atom in nine of ten, but about one magnetic run in fifty ended in another state."}, "notes": ["The moments are spins alone, and a site's is that within a sphere whose radius is about 0.4 of its atom's shortest bond."], "caution": "Some of these results are doubtful; see the notes after them.", "structure": {"cell": {"a": 4.047, "c": 6.617}, "sites": [["Cd", "1a", 0, 0, 0], ["Mn", "1b", "1/3", "2/3", 0.4921], ["S", "1a", 0, 0, 0.3847], ["S", "1b", "1/3", "2/3", 0.857]], "relaxed_in": "r²SCAN", "starting_structure": "a calculated one from the Materials Project"}, "values": {"magnetic_order": "antiferromagnetic", "kind_of_order_is_decided_in_this_method": true, "net_moment_μB_per_formula_unit": 0.0, "site_moments_μB": {"Mn": [4.2, -4.2]}, "list_of_orders": [{"order": "the ground state's order (spins opposed in 2/3 of the Mn–Mn pairs at 4.08 Å, none at 6.61 Å and 1/3 at 7.06 Å)", "energy_meV_per_magnetic_atom": -78}, {"order": "spins opposed in 2/3 of the Mn–Mn pairs at 4.08 Å, all at 6.61 Å and 1/3 at 7.06 Å", "energy_meV_per_magnetic_atom": -77}, {"order": "spins opposed in 2/3 of the Mn–Mn pairs at 4.08 Å, none at 6.61 Å and 2/3 at 7.06 Å", "energy_meV_per_magnetic_atom": -76}, {"order": "spins opposed in 2/3 of the Mn–Mn pairs at 4.08 Å, all at 6.61 Å and 2/3 at 7.06 Å", "energy_meV_per_magnetic_atom": -75}, {"order": "parallel spins", "energy_meV_per_magnetic_atom": 0}]}, "ground_state": {"method": "r²SCAN", "program": "dft", "energy_above_hull_meV_per_atom": 19}, "notes_on_the_results": {"notes": ["By their coarse meshes of k-points, the list's energies can be several meV off.", "Spins are opposed in 2/3 of the Mn–Mn pairs at 4.05 Å. The spins form (110) layers 2.0 Å apart, two up and two down.", "This is the lowest state found from six collinear starts. The list's distances and energies, per Mn, are from rougher runs with fewer k-points, on the structure relaxed from parallel spins. With the two compared states relaxed and with the full k-points, this state lies 83 meV per Mn below parallel spins. The list leaves out further states, from −6.5 up.", "By our own fit to the orders' energies, the Mn–Mn pairs at 4.08 Å favour opposed spins, yet this order has 1/3 of them parallel. So a non-collinear order, which this search leaves out, is likely to be lower.", "In its magnetic order, a distortion strains the crystal by up to 0.2% and shifts atoms by up to 0.01 Å, which is averaged out in the structure that is given. Before that averaging, Mn has 4 S (1 at 2.41, 1 at 2.43 and 2 at 2.45 Å).", "Without a U, the gap in r²SCAN of a compound with moments on an open d shell can be several times too narrow."]}}